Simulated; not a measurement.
{"formula": "Sr3PdAg3", "space_group": "C2/m", "property": "Bader charges", "method": {"name": "r²SCAN, with Bader's analysis of the density", "program": "our DFT code", "known_error": "In our tests on over 100 crystals, our DFT code's and VASP's mean charges of an element differed by 0.01 e in the median, and by about 0.3 e at most, in perchlorates, where our DFT code's match a calculation with all the electrons."}, "notes": ["Sites are numbered by element in the order of the structure's list, and are given only where an element's atoms differ by 0.05 e or more.", "A Bader charge is not an oxidation state: in a salt it's usually smaller, and in an alloy it also counts how the atoms share the space.", "Our own script averages the atoms' charges, and gives any maximum of the density on a bond between two like atoms of a non-metal or metalloid to those atoms.", "Electrons between the atoms, as in an electride, count as an atom's unless the density has a maximum there."], "structure": {"cell": {"a": 11.641, "b": 4.464, "c": 16.574, "beta": 110.67}, "sites": [["Sr", "4i", 0.0763, 0, 0.4039], ["Sr", "4i", 0.1013, 0, 0.9222], ["Sr", "4i", 0.2607, 0, 0.2366], ["Pd", "4i", 0.243, 0, 0.6285], ["Ag", "4i", 0.3822, 0, 0.4439], ["Ag", "4i", 0.3925, 0, 0.9225], ["Ag", "4i", 0.4538, 0, 0.769]], "relaxed_in": "r²SCAN", "starting_structure": "a calculated one from the Alexandria database"}, "values": {"mean_charges_e": {"Sr": 1.34, "Pd": -1.05, "Ag": -0.99}, "charges_of_unlike_sites_e": {"Sr1": 1.39, "Sr2": 1.3, "Sr3": 1.33, "Ag1": -0.63, "Ag2": -1.24, "Ag3": -1.1}, "mean_basin_volumes_Å3": {"Sr": 22.0, "Pd": 30.3, "Ag": 35.0}}, "ground_state": {"method": "r²SCAN", "program": "our DFT code", "energy_above_hull_meV_per_atom": 32, "magnetic_order": "none"}, "run_times": {"this_property": ["Our DFT code, r²SCAN single point with Bader charges (14 atoms, 225 k-points): 23 s on 16 vCPUs (AMD EPYC)."]}}